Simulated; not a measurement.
{"formula": "Sr2ZnSbS5", "space_group": "Cmc2_1", "property": "Mössbauer parameters", "of": {"nucleus": "121Sb"}, "method": {"name": "r²SCAN", "program": "dft", "known_error": "In our tests its isomer shifts missed 16 measured ones by 0.5 mm/s on average, and its quadrupole couplings missed 83 measured ones of various elements, three of them Sb's, by 10% in the median."}, "notes": ["The parameters are for atoms at rest. Velocities are for the γ ray of 37.13 keV. The coupling is eQVzz, for the ground level's tabulated quadrupole moment Q of −543 mb (Stone, IAEA, INDC(NDS)-0833, 2021).", "The isomer shift is against InSb, from the density at the nucleus by a straight line that is fitted to the measured shifts of 16 sites. In our tests that line put InSb itself at +0.47 mm/s, and not at zero. How well it ranks similar crystals hasn't been tested.", "Spin–orbit coupling is left out, which can move the gradients at and beside Sb. In our tests it moved some heavy elements' by next to nothing, and Bi's in Bi₂Se₃ by over half."], "values": {"sites": {"Sb": {"isomer_shift_mm_per_s": -3.95, "quadrupole_coupling_mm_per_s": 3.2, "Vzz_1e21_V_per_m2": -7.29, "asymmetry": 0.03, "Vzz_axis": "towards a neighbouring S"}}}, "structure": {"cell": {"a": 3.976, "b": 17.379, "c": 12.298}, "sites": [["Sr", "4a", 0, 0.0992, 0], ["Sr", "4a", 0, 0.1239, 0.3673], ["Zn", "4a", 0, 0.4406, 0.2334], ["Sb", "4a", 0, 0.2174, 0.6526], ["S", "4a", 0, 0.0606, 0.6325], ["S", "4a", 0, 0.2745, 1.0063], ["S", "4a", 0, 0.3003, 0.2958], ["S", "4a", 0, 0.3611, 0.6769], ["S", "4a", 0, 0.5003, 0.3964]], "relaxed_in": "r²SCAN", "starting_structure": "a calculated one from the Alexandria database"}, "ground_state": {"method": "r²SCAN", "program": "dft", "energy_above_hull_meV_per_atom": 84, "magnetic_order": "none"}, "notes_on_the_results": {"notes": ["By Löwdin's projections, Sb's valence shell holds 1.69 s and 2.34 p electrons, of which the p orbital along the axis of Vzz holds 0.80 electrons, and the two across it 0.77 each on average. These counts move charge from anions to cations, so they compare only between sites with like neighbours, and to about 0.03 electron. In our tests an imbalance of under 0.2 electron followed the gradient poorly. In a few test crystals an s electron was worth about −19 mm/s of shift, and a p electron +1."]}, "run_times": {"this_property": ["r²SCAN single point with electric field gradients, 2 runs (18 atoms): 16 s (240 k-points) and 65 s (540 k-points) on 16 vCPUs.", "r²SCAN single point (18 atoms, 240 k-points): 53 s on 16 vCPUs (Intel Xeon).", "Together these used 36 vCPU-minutes."]}}